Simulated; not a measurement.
{"formula": "Sc2Co5GeB2", "space_group": "P4/mbm", "property": "magnetic moments under pressure", "method": {"name": "r²SCAN, from cells of slightly less and more volume with the shape and atoms relaxed, at 0 K", "program": "dft", "known_error": "In our tests of r²SCAN on three strongly magnetic metals, the net moment's fall with pressure was within 12% of the measured one in two of them, but three times too small in YFe₂, and in 29 crystals whose d ln m/d ln V was 1 or more, another meta-GGA found no magnetic order in half, and typically differed by a factor of two in the rest."}, "notes": ["The remaining notes are on the crystal's structure and ground state.", "r²SCAN puts the magnetic metals Cr, Fe and Co too low in energy beside many of their compounds, so one that has been made can seem unstable, most of all where that element is among its competing phases."], "caution": "Some of these results are doubtful; see the notes after them.", "values": {"log_moment_slope_with_log_volume": 3.67, "hydrostatic_bulk_modulus_GPa": 195}, "structure": {"cell": {"a": 8.676, "c": 2.931}, "sites": [["Sc", "4g", 0.1759, 0.6759, 0], ["Co", "2c", 0, 0.5, 0.5], ["Co", "8j", 0.069, 0.2204, 0.5], ["Ge", "2a", 0, 0, 0], ["B", "4g", 0.3795, 0.8795, 0]], "relaxed_in": "r²SCAN", "starting_structure": "a calculated one from the Alexandria database"}, "ground_state": {"method": "r²SCAN", "program": "dft", "energy_above_hull_meV_per_atom": 22, "magnetic_order": "ferromagnetic"}, "notes_on_the_results": {"notes": ["With 2% less and more volume (steps of 0.02 in ln V), and the shape and atoms relaxed, in the same magnetic order, the pressure changes by +4.10 and −3.72 GPa, which is a bulk modulus of 195 GPa. Each 1% of volume changes a by 0.34% and c by 0.31%.", "The integral of the spin density's size, which is 0.33 μB per atom, changes by −6.93% when squeezed and by +7.75% when stretched, so d ln m/d ln V is 3.67. The net moment changes by −0.041 and +0.057 μB per formula unit.", "Its elastic constants didn't settle whether the structure is mechanically stable, and these results are for it with its symmetry kept.", "The remaining notes are on the crystal's structure and ground state.", "DFT often gives a metal weak moments that the real one lacks, so this one's may not be real."]}, "run_times": {"this_property": ["r²SCAN relaxation in a fixed cell, 7 runs (20 atoms, 384 k-points, spin-polarised): from 53 s (2 steps) to 1.8 min (3 steps) on 16 vCPUs (Intel Xeon), summing to 8.4 min."]}}